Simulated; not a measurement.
{"formula": "Ba2YF8", "space_group": "C2/m", "property": "orbital make-up of the electronic states", "method": {"name": "r²SCAN, with Löwdin's projections of the states", "program": "our DFT code", "known_error": "In our tests on 61 crystals, our DFT code and VASP agreed within 0.05 eV on a centre and 1 point on a share nine times in ten, but another choice of orbitals often changes a share by 10 to 60% of itself, and typically moves a centre by 0.1 eV, or by 0.3 for an early metal's d and 0.7 for a metal's p."}, "notes": ["Our DFT code projects the states on free atoms' orbitals, made orthogonal by Löwdin's method, and our own script averages over energy, so counts and shares are approximate.", "A shell's centre is the mean energy of the middle 80% of its filled states, over all its element's atoms, and its marks are the means around their 10% and 90% points. Its count includes its share of the bonds, so a formally empty shell has one too.", "What a shell has below the lowest energy that is counted, as in the 2s bands of N, O and F, is left out, so its count can be short.", "Energies are from the Fermi level, and states are counted down to −12 eV, or −17 for Ba 5p. A shell may have gaps between its marks, so its centre is a mean and needn't be a level. Weight in a distant band can pull a mark far out, and the centre too.", "Densities of states are of both spins, and are converged to about 5%, except beside narrow peaks and in dips. Those at the Fermi level are averaged over about 0.1 eV, so beside a steep edge they take in its tail.", "The rest of the states lies in shells that aren't named, such as most elements' outer s, or in no orbital, as between the atoms. Most metals' empty p shells aren't projected on, so their neighbours' counts and shares take in part of that weight.", "The empty d shell of Ba is projected on for the shares, and not for the counts.", "The d shells of Ba and Y are wide enough to take in part of the neighbours' states, so their weight in the filled states and at the Fermi level can be too high.", "These states are calculated without spin–orbit coupling, which would split Ba 5p.", "The remaining notes are on the crystal's structure and ground state.", "r²SCAN can give a metal moments that are too large, or that the real one lacks, and can choose the wrong order."], "caution": "The crystal's structure or ground state is in some doubt; see the notes after the results.", "values": {"filled_shells": {"Ba 5p": {"electrons_per_atom": 5.9, "centre_eV": -8.23, "lower_mark_eV": -8.4, "upper_mark_eV": -6.5}, "Y 4d": {"electrons_per_atom": 0.9, "centre_eV": -2.11, "lower_mark_eV": -2.7, "upper_mark_eV": -1.2}, "F 2p": {"electrons_per_atom": 5.6, "centre_eV": -1.33, "lower_mark_eV": -2.4, "upper_mark_eV": -0.4}}, "states_at_the_fermi_level_per_eV_per_atom": 0.73, "mean_states_per_eV_per_atom_in_ranges_from_the_fermi_level": {"−1.5 to 0 eV": 1.66, "−0.3 to 0 eV": 0.66, "0 to 0.3 eV": 0.32, "0 to 1.5 eV": 0.064}, "shares_at_the_fermi_level_percent": {"F 2p": 97, "Ba 5d": 1, "the rest": 2}, "states_at_the_fermi_level_per_eV_per_atom_of_its_element": {"Ba 5d": 0.025, "Y 4d": 0.034, "F 2p": 0.97}}, "structure": {"cell": {"a": 14.59, "b": 4.278, "c": 5.847, "beta": 113.98}, "sites": [["Ba", "4i", 0.3325, 0, 0.3206], ["Y", "2a", 0, 0, 0], ["F", "4i", 0.1089, 0, 0.3928], ["F", "4i", 0.1387, 0, 0.9333], ["F", "4i", 0.287, 0, 0.7319], ["F", "4i", 0.4942, 0, 0.2053]], "relaxed_in": "r²SCAN", "starting_structure": "a calculated one from the Alexandria database"}, "ground_state": {"method": "r²SCAN", "program": "our DFT code", "energy_above_hull_meV_per_atom": 94, "magnetic_order": "ferromagnetic", "kind_of_order_is_decided_in_this_method": false}, "notes_on_the_results": {"notes": ["Within 1.5 eV of the Fermi level the density of states, per eV and atom and averaged over about 0.1 eV, is highest (2.24) at −0.65 eV. It stays above half of that from −2.48 to −0.28 eV, which reaches beyond those 1.5 eV. Within 1.5 eV of the Fermi level it is lowest (0.000) at the upper end of that range.", "The remaining notes are on the crystal's structure and ground state.", "The magnetic order is undecided, since the lowest states are too close to rank with confidence.", "The ground state's Fermi level lies about 0.2 eV below a gap of about 8.0 eV, with 1 hole between them for every 11 atoms. The crystal's carriers and moments are those of holes in its anions' p bands. A functional without exact exchange spreads such holes too far, and so can a hybrid on the same symmetric structure. A real crystal would probably trap them, on single anions or in bonds between two, and not be a magnetic metal."]}, "run_times": {"this_property": ["Our DFT code, r²SCAN single point with density of states, 2 runs (11 atoms, 567 k-points, 3,072-point k-mesh for the density of states, spin-polarised): 1.7 to 2.1 min each on 16 vCPUs (AMD EPYC).", "Of these, the runs added for the analysis of the shells (methods run: r²SCAN) used 33 vCPU-minutes.", "Of these, the runs added for the analysis of the Fermi level (methods run: r²SCAN) used 27 vCPU-minutes.", "A calculation may also rest on runs that weren't added for it."]}}